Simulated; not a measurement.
{"formula": "RbKTeO3", "space_group": "P321", "property": "refractive index and optical absorption", "method": {"name": "r²SCAN by independent particles, moved to HSE06's gap, without excitons, local fields, phonons or spin–orbit coupling", "program": "dft", "known_error": "In our tests on 54 crystals with direct gaps over 1.2 eV, it missed the refractive index measured below the gap by 3% on average, while Abbe numbers were about a quarter too high, and absorption near the edge was often only half the measured."}, "notes": ["Local fields, which are strong in a molecule or a molecular ion, would lower the index most along its bonds, and can halve the birefringence. If p, d or f levels of Te form a band edge, spin–orbit coupling mixes them, which can brighten a weak or forbidden transition, though not one that parity forbids, and can shrink the spread between polarisations.", "Coordinates of k are in the reciprocal axes of the conventional cell.", "The remaining notes are on the crystal's structure and ground state.", "The gap in r²SCAN is typically 20 to 30% too narrow, by our tests."], "values": {"refractive_index_at_long_wavelengths": 1.72, "electronic_permittivity": 2.94, "refractive_index_at_589_nm": 1.75, "refractive_index_at_589_nm_by_polarisation": {"across c": 1.78, "along c": 1.68}, "birefringence_at_long_wavelengths": 0.091, "birefringence_at_589_nm": 0.104, "abbe_number": 29, "onset_of_direct_absorption_at_1_per_μm_eV": 4.93, "onset_above_band_gap_eV": 0.2, "onset_of_direct_absorption_at_10_per_μm_eV": 4.98, "direct_absorption_at_589_nm_per_μm": 0, "efficiency_of_an_ideal_solar_cell_0.5_μm_thick_by_direct_absorption_percent": 0.0}, "structure": {"cell": {"a": 6.359, "c": 7.31}, "sites": [["Rb", "2d", "1/3", "2/3", 0.1313], ["K", "1a", 0, 0, 0], ["K", "1b", 0, 0, 0.5], ["Te", "2d", "1/3", "2/3", 0.6484], ["O", "6g", 0.1446, 0.3703, 0.7647]], "relaxed_in": "r²SCAN", "starting_structure": "a calculated one from the Open Quantum Materials Database"}, "ground_state": {"method": "r²SCAN", "program": "dft", "energy_above_hull_meV_per_atom": 0, "magnetic_order": "none"}, "notes_on_the_results": {"notes": ["Every transition is moved up by 0.85 eV, which makes the least direct gap 4.93 eV, as in HSE06. The band gap in HSE06 is 4.73 eV, and without phonons nothing is absorbed between the two.", "The transition across r²SCAN's least direct gap, at a point near k = (0.33, 0.33, 0.09), is weak: its Kane energy 2|p|²/m is 0.78 eV, as a mean over polarisations (1.2 across c and 0.00 along c). That is summed over the 2 transitions within about 0.03 eV of the lowest. The first transition at that point whose mean Kane energy is 1 eV or more lies 1.24 eV higher. But absorption is strong just above that gap, so the transition across the least direct gap doesn't describe the edge.", "Some polarisation reaches 1 per μm at 4.93 eV, and at 5.04 eV all of them do, a spread of 0.11 eV. By axis, it is first reached at 4.93 eV across c and 5.04 eV along c.", "Up to 12 eV, the mean ε₂, smoothed by 0.1 eV, has peaks of 2.7 at 5.5 eV, 4.1 at 8.5 eV and 3.0 at 10.9 eV.", "The onsets share the error of HSE06's gap. In our tests on crystals other than halides to which it gave 4 to 6 eV, HSE06 missed 14 measured band gaps by 0.4 eV on average, nearly always too narrow, and 28 edges of absorption by as much, either way."]}, "run_times": {"this_property": ["HSE06 single point with band energies (12 atoms, 18 k-points, bands at 3 k-points): 28 s on 16 vCPUs (Intel Xeon).", "r²SCAN single point with independent-particle optics (12 atoms, 100 k-points, 101 bands, k·p interpolation between the k-points): 68 s on 4 vCPUs (Intel Xeon).", "r²SCAN single point with independent-particle optics (12 atoms, 100 k-points, 1 k-point for the optics, 26 empty bands): 30 s on 4 vCPUs (Intel Xeon).", "Together these used 14 vCPU-minutes."]}}